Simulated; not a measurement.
{"formula": "Ag2Te4O11", "space_group": "P-1", "property": "effective masses", "method": {"name": "r²SCAN without spin–orbit coupling or phonons, as the bare bands' conductivity masses, averaged over each edge's carriers at 300 K", "program": "The DFT code and BoltzTraP2 26.3.1", "known_error": "We have no test on bands as narrow as its holes', whose masses depend strongly on the functional, and whose real carriers often hop as small polarons, while in our tests the electrons' masses of 12 semiconductors were 8% off HSE06's."}, "notes": ["A carrier's mass is the harmonic mean over directions.", "The distance to the next band is the least at one k-point, among the states within 0.1 eV of the edge.", "Spin–orbit coupling on its heavy atoms can change the masses markedly.", "Coordinates of k are in the reciprocal axes of the conventional cell.", "The remaining notes are on the crystal's structure and ground state.", "r²SCAN puts Cu's and Ag's filled d levels too high, so such a compound's gap is typically 0.8 to 1.5 eV too narrow, and can close."], "caution": "Some of these results are doubtful; see the notes after them.", "values": {"electron_mass_mₑ": 1.1, "electron_masses_by_direction_mₑ": {"at 9° from b": 0.75, "at 9° from the normal to the bc plane": 1.2, "at 3° from the normal to the ab plane": 1.9}, "electron_density_of_states_mass_mₑ": 1.1, "effective_density_of_conduction_states_at_300_K_per_cm3": 2.9e+19, "conduction_bottom_at": "zone-boundary point k = (0.5, 0, 0)", "distance_to_the_next_conduction_band_eV": 0.74, "hole_mass_mₑ": 9.3, "hole_masses_by_direction_mₑ": {"at 9° from b": 5.5, "at 17° from [101]": 11, "at 26° from the normal to the bc plane": 20}, "hole_density_of_states_mass_mₑ": 11, "effective_density_of_valence_states_at_300_K_per_cm3": 9e+20, "valence_top_at": "near k = (0.17, −0.44, 0.33)", "distance_to_the_next_valence_band_eV": 0.01}, "structure": {"cell": {"a": 7.303, "b": 7.401, "c": 9.671, "alpha": 95.39, "beta": 93.33, "gamma": 119.51}, "sites": [["Ag", "2i", 0.0106, 0.3239, 0.1489], ["Ag", "2i", 0.2302, 0.2207, 0.4883], ["Te", "2i", -0.0041, 0.181, 0.8285], ["Te", "2i", 0.2247, 0.7145, 0.4985], ["Te", "2i", 0.4862, 0.6876, 0.8102], ["Te", "2i", 0.4892, 0.1921, 0.8135], ["O", "2i", 0.0592, 0.8013, 0.3625], ["O", "2i", 0.079, 0.4402, 0.3991], ["O", "2i", 0.2048, 0.1067, 0.7412], ["O", "2i", 0.2151, 0.5031, 0.8612], ["O", "2i", 0.2324, 0.1339, 0.235], ["O", "2i", 0.2297, 0.7325, 0.123], ["O", "2i", 0.3866, 0.8908, 0.7995], ["O", "2i", 0.3923, 0.1825, 0.9971], ["O", "2i", 0.3938, 0.5932, 0.6152], ["O", "2i", 0.4109, 0.5079, 0.1687], ["O", "2i", 0.4656, 0.8118, 0.3811]], "relaxed_in": "r²SCAN", "starting_structure": "a calculated one from the Materials Project"}, "ground_state": {"method": "r²SCAN", "program": "dft", "energy_above_hull_meV_per_atom": 0, "magnetic_order": "none"}, "notes_on_the_results": {"notes": ["HSE06 puts the valence top near k = (0.25, 0.33, 0.25), so the holes' masses may differ from these."]}, "run_times": {"this_property": ["r²SCAN single point with band energies, 6 runs (34 atoms, 24 k-points): from 11 s (bands at 1 k-point) to 72 s (bands at 320 k-points) on 16 vCPUs (AMD EPYC), summing to 4.8 min.", "BoltzTraP2, band interpolation and Boltzmann transport (34 atoms, 10 bands, 613 irreducible k-points): 9 s on 4 vCPUs (AMD EPYC).", "Together these used 77 vCPU-minutes."]}}